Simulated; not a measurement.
{"formula": "Ca2GaGeN", "space_group": "P2_1/m", "property": "lattice thermal conductivity", "of": {"temperature_K": 300}, "method": {"name": "the phonons' Boltzmann equation with three-phonon, four-phonon and isotope scattering, and wave-like tunnelling between branches, on forces from r²SCAN", "program": "The DFT code, phono3py 4.13 and FourPhonon 1.3, with our own scripts for the force constants", "known_error": "In our test of r²SCAN near 300 K on 44 crystals that are bonded in three dimensions, it lay typically 13% above single crystals' measured values and 50% above polycrystals', and one in ten was off by a factor of 2."}, "notes": ["The crystal is taken as perfectly ordered, and any mixing of its elements on one kind of site, as in a solid solution, would usually lower the conductivity, and greatly if their masses differ widely.", "The conductivity is a mean over directions, for the perfect lattice as it is at 0 K, whether or not that survives to this temperature.", "The force constants were fitted to the forces in 142 randomly displaced supercells, without the long-range forces of Born charges, for which the crystal's gap in r²SCAN is too narrow.", "The strongest bonds set the cubic forces' share, which says little of a loosely held atom.", "The carriers' medians are weighted by the heat that each mode carries, and that of the free path needn't be the product of the other two. These medians follow whichever modes still carry the heat, so more scattering can raise them.", "The carriers' speed along a direction is only its part that way, and the figures that name no direction are of the mean.", "Branches are counted from the lowest at each wavevector.", "The phonons' mesh has 945 wavevectors, and a listed mode's share of the heat is that of all its equivalent wavevectors together. The modes nearest Γ also stand for the longer waves that the mesh misses, so their shares, and those of the lowest frequencies, depend on the mesh.", "Tunnelling between branches is in the conductivity, and is left out of the shares of the heat and of the medians.", "An element's sites are numbered in the order in which the structure lists them.", "Wavevectors q are in the reciprocal axes of the conventional cell."], "caution": "The crystal's structure or ground state is in some doubt; see the notes after the results.", "values": {"conductivity_W_per_m_K": 3.6, "conductivity_by_axis_W_per_m_K": {"a": 4.0, "b": 4.5, "c": 2.2}, "principal_conductivities_W_per_m_K": [2.2, 4.1, 4.5], "isotopically_pure_conductivity_W_per_m_K": 3.7, "conductivity_in_100_nm_grains_W_per_m_K": 2.3, "conductivity_by_axis_within_one_100_nm_grain_W_per_m_K": {"a": 2.4, "b": 3.2, "c": 1.3}, "frequency_below_which_heat_is_carried_in_100_nm_grains_cm-1": {"50%": 66, "90%": 158}, "percent_of_heat_by_the_lowest_three_branches_in_100_nm_grains": 66, "lattice_thermal_diffusivity_mm2_per_s": 2.0, "isochoric_heat_capacity_MJ_per_m3_K": 1.84, "heat_carriers": {"median_free_path_nm": 43, "median_speed_km_per_s": 2.9, "median_lifetime_ps": 13, "percent_of_heat_capacity_that_carries_half_the_heat": 0.59}, "heat_carriers_along_the_best_direction": {"median_speed_km_per_s": 2.2, "median_lifetime_ps": 8.3, "percent_of_heat_capacity_that_carries_half_the_heat": 0.6}, "heat_carriers_along_the_worst_direction": {"median_speed_km_per_s": 2.0, "median_lifetime_ps": 20, "percent_of_heat_capacity_that_carries_half_the_heat": 0.16}, "frequency_below_which_heat_is_carried_cm-1": {"50%": 49, "90%": 117}, "percent_of_heat_by_frequency_cm-1": {"0 to 20": 6, "20 to 40": 32, "40 to 60": 23, "60 to 80": 16, "80 to 100": 10, "100 to 120": 4, "120 to 140": 2, "140 to 160": 1, "160 to 180": 1, "180 to 200": 1, "over 200": 4}, "percent_of_heat_by_branch": {"1": 23, "2": 27, "3": 27, "4": 6, "5": 4, "6": 2, "7 to 30": 11}, "modes_that_carry_the_most_heat": [{"branch": 3, "at": "q = (0, 1/15, 0)", "equivalent_wavevectors": 2, "frequency_cm-1": 35, "speed_km_per_s": 6.1, "lifetime_ps": 40, "percent_of_heat": 3.3}, {"branch": 3, "at": "q = (1/9, 0, 0)", "equivalent_wavevectors": 2, "frequency_cm-1": 34, "speed_km_per_s": 5.7, "lifetime_ps": 45, "percent_of_heat": 3.3}, {"branch": 3, "at": "q = (1/9, 0, −1/7)", "equivalent_wavevectors": 2, "frequency_cm-1": 34, "speed_km_per_s": 5.0, "lifetime_ps": 55, "percent_of_heat": 3.2}, {"branch": 1, "at": "q = (1/9, 0, 0)", "equivalent_wavevectors": 2, "frequency_cm-1": 19, "speed_km_per_s": 3.2, "lifetime_ps": 120, "percent_of_heat": 2.7}, {"branch": 3, "at": "q = (1/9, 1/15, 0)", "equivalent_wavevectors": 4, "frequency_cm-1": 49, "speed_km_per_s": 5.7, "lifetime_ps": 19, "percent_of_heat": 2.5}, {"branch": 3, "at": "q = (0, 0, 1/7)", "equivalent_wavevectors": 2, "frequency_cm-1": 30, "speed_km_per_s": 5.1, "lifetime_ps": 41, "percent_of_heat": 2.5}, {"branch": 2, "at": "q = (0, 1/15, 1/7)", "equivalent_wavevectors": 4, "frequency_cm-1": 29, "speed_km_per_s": 3.4, "lifetime_ps": 47, "percent_of_heat": 2.1}, {"branch": 2, "at": "q = (0, 1/15, 0)", "equivalent_wavevectors": 2, "frequency_cm-1": 21, "speed_km_per_s": 3.7, "lifetime_ps": 63, "percent_of_heat": 1.9}], "heat_capacity_weighted_anharmonic_linewidth_percent_of_frequency": 2.3, "cubic_forces_at_classical_thermal_displacements_percent_of_harmonic": 18, "four_phonon_percent_of_heat_carrying_phonons_scattering": 5, "tunnelling_percent_of_conductivity": 5}, "structure": {"cell": {"a": 6.644, "b": 3.91, "c": 8.175, "beta": 108.13}, "sites": [["Ca", "2e", 0.1799, 0.25, 0.3725], ["Ca", "2e", 0.1942, 0.25, 0.9673], ["Ga", "2e", 0.5327, 0.25, 0.7516], ["Ge", "2e", 0.6879, 0.25, 0.3017], ["N", "2e", 0.8307, 0.25, 0.8303]], "relaxed_in": "r²SCAN", "starting_structure": "a calculated one, made by putting other elements into a structure from the Materials Project or the Crystallography Open Database and relaxing it with the learned potential PET-OMat"}, "ground_state": {"method": "r²SCAN", "program": "dft", "energy_above_hull_meV_per_atom": 0, "magnetic_order": "none"}, "notes_on_the_results": {"notes": ["The direction of the lowest principal value lies along c.", "The conductivity would be 6% higher without four-phonon scattering, and unchanged in the relaxation-time approximation.", "Our own correction for the longest sound waves, which phono3py's mesh samples poorly, gives 15% of the conductivity.", "The grains' walls are taken to scatter every phonon. The conductivity in grains includes 0.16 W/(m K) of tunnelling, which was calculated again with the walls' scattering added to the modes' widths. The values by axis within one grain include tunnelling.", "Tunnelling isn't calculated again for the mean values without four-phonon scattering and with one isotope of each element, but is held at 0.16 W/(m K).", "By the fitted force constants, the lowest optical mode at Γ is 71 cm⁻¹, with 60% of its kinetic energy on Ga, 21% on Ca (17% on Ca1) and 17% on Ge; and the lowest mode of the waves that double the cell, at q = (0, 0, 1/2), is 47 cm⁻¹, moving the atoms mostly along a, with 41% of its kinetic energy on Ga, 28% on Ge and 26% on Ca (16% on Ca2 and 11% on Ca1). A mode can be low because its atoms are heavy, so these shares needn't show which atom is held most loosely.", "A separate calculation of its harmonic spectrum, by frozen waves, found no imaginary mode at its own wavevectors.", "The remaining notes are on the crystal's structure and ground state.", "In r²SCAN, a gap as narrow as this crystal's is often half the real one, or less."]}, "run_times": {"this_property": ["Drawing of randomly displaced supercells: 2 s on 4 vCPUs (AMD EPYC).", "r²SCAN single point, 146 runs: from 11 s (30 atoms, 36 k-points) to 48 s (50 atoms, 48 k-points) on 16 vCPUs, summing to 58 min.", "phono3py and FourPhonon, phonon Boltzmann transport with three-phonon scattering and randomly sampled four-phonon processes, after a fit of force constants to given forces (10 atoms, 945 three-phonon q-points): 4.8 min on 16 vCPUs (AMD EPYC).", "Together these used 17 vCPU-hours."]}}